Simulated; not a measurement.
{"formula": "Y8MgS4", "space_group": "I4/m", "property": "plasma frequency and Fermi velocity", "method": {"name": "r²SCAN+rVV10", "program": "The DFT code and BoltzTraP2 26.3.1", "known_error": "In our tests on 28 metals, its plasma frequencies missed the measured ones by 13% in the median and were mostly too high, most of all in the magnets Fe and FeSn, at 1.7 and 2.6 times the measured."}, "notes": ["BoltzTraP2 interpolated the bands from 234 irreducible k-points. The sums over the Fermi surface are at 300 K, without spin–orbit coupling. The plasma frequency is Drude's, unscreened. All electrons are taken to have one mean free path λ, which isn't calculated. Correlations that make electrons heavier are left out."], "values": {"plasma_frequency_eV": 2.0, "rms_fermi_velocity_1e5_m_per_s": 2.54, "resistivity_times_mean_free_path_1e-16_ohm_m2": 33.1, "lowest_plasma_frequency_eV": 1.95, "highest_plasma_frequency_eV": 2.1, "resistivity_times_mean_free_path_along_best_axis_1e-16_ohm_m2": 32.5, "resistivity_times_mean_free_path_along_worst_axis_1e-16_ohm_m2": 33.4}, "structure": {"cell": {"a": 13.128, "c": 3.866}, "sites": [["Y", "8h", 0.0449, 0.3408, 0], ["Y", "8h", 0.3337, 0.3704, 0], ["Mg", "2a", 0, 0, 0], ["S", "8h", 0.1579, 0.689, 0]], "relaxed_in": "r²SCAN+rVV10", "starting_structure": "a calculated one from the Alexandria database"}, "ground_state": {"method": "r²SCAN+rVV10", "program": "dft", "energy_above_hull_meV_per_atom": 55, "magnetic_order": "none"}, "notes_on_the_results": {"notes": ["The plasma frequency is 1.95 eV in the ab plane and 2.10 along c, with a root mean square of 2.00. On their own k-mesh, these sums have 0.61 states per eV and atom at the Fermi level.", "The resistivity times λ is 33.4 × 10⁻¹⁶ Ω m² in the ab plane and 32.5 along c, with a harmonic mean of 33.1."]}, "run_times": {"this_property": ["r²SCAN+rVV10 single point with band energies, 5 runs (13 atoms, 135 k-points): from 10 s (bands at 53 k-points) to 18 s (bands at 320 k-points) on 16 vCPUs (AMD EPYC), summing to 69 s.", "BoltzTraP2, band interpolation and Boltzmann transport, 3 runs (13 atoms): from 3 s (8 bands, 53 irreducible k-points) to 3 s (9 bands, 234 irreducible k-points) on 4 vCPUs (AMD EPYC), summing to 9 s.", "Together these used 19 vCPU-minutes."]}}